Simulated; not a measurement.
{"formula": "HgTi(AsO4)2", "space_group": "C2/m", "property": "refractive index and optical absorption", "method": {"name": "r²SCAN by independent particles, moved to HSE06's gap, without excitons, local fields, phonons or spin–orbit coupling", "program": "dft", "known_error": "In our tests on 54 crystals with direct gaps over 1.2 eV, it missed the refractive index measured below the gap by 3% on average, while Abbe numbers were about a quarter too high, and absorption near the edge was often only half the measured."}, "notes": ["If p, d or f levels of Hg form a band edge, spin–orbit coupling mixes them, which can brighten a weak or forbidden transition, though not one that parity forbids, and can shrink the spread between polarisations.", "The onsets share the error of HSE06's gap. In our tests on 35 oxides of early transition metals to which it gave over 4 eV, HSE06's gap was always wider than the measured one, mostly an edge of absorption, by 1.0 eV on average.", "Coordinates of k are in the reciprocal axes of the conventional cell.", "The remaining notes are on the crystal's structure and ground state.", "The gap in r²SCAN is typically 20 to 30% too narrow, by our tests."], "values": {"refractive_index_at_long_wavelengths": 1.89, "electronic_permittivity": 3.57, "refractive_index_at_589_nm": 1.93, "refractive_index_at_589_nm_by_polarisation": {"along b": 1.88, "perpendicular to the ab plane": 1.92, "along a": 2.0}, "birefringence_at_long_wavelengths": 0.107, "birefringence_at_589_nm": 0.115, "abbe_number": 27, "onset_of_direct_absorption_at_1_per_μm_eV": 4.7, "onset_above_band_gap_eV": 0.56, "onset_of_direct_absorption_at_10_per_μm_eV": 5.01, "direct_absorption_at_589_nm_per_μm": 0, "efficiency_of_an_ideal_solar_cell_0.5_μm_thick_by_direct_absorption_percent": 0.0}, "structure": {"cell": {"a": 8.522, "b": 5.489, "c": 7.468, "beta": 97.95}, "sites": [["Hg", "2a", 0, 0, 0], ["Ti", "2c", 0, 0, 0.5], ["As", "4i", 0.3324, 0, 0.2895], ["O", "4i", 0.2129, 0, 0.4498], ["O", "4i", 0.2388, 0, 0.0755], ["O", "8j", 0.0497, 0.2511, 0.6883]], "relaxed_in": "r²SCAN", "starting_structure": "a calculated one, made by putting other elements into a structure from the Materials Project or the Crystallography Open Database and relaxing it with the learned potential PET-OMat"}, "ground_state": {"method": "r²SCAN", "program": "dft", "energy_above_hull_meV_per_atom": 0, "magnetic_order": "none"}, "notes_on_the_results": {"notes": ["Every transition is moved up by 1.33 eV, which makes the least direct gap 4.13 eV, as in HSE06. That is also its band gap.", "The transition across r²SCAN's least direct gap, at the zone-boundary point k = (1, 0, 0), is forbidden or nearly so: its Kane energy 2|p|²/m is under 0.01 eV. The first transition at that point whose mean Kane energy is 1 eV or more lies 1.24 eV higher.", "Direct absorption that is under 1 per μm, but can still matter in a thick piece, begins at the least direct gap of 4.13 eV.", "Some polarisation reaches 1 per μm at 4.67 eV, and at 4.84 eV all of them do, a spread of 0.18 eV. The first polarisation lies along b and the last nearly perpendicular to the bc plane, 90° apart.", "Up to 11 eV, the mean ε₂, smoothed by 0.1 eV, has peaks of 4.2 at 5.7 eV, 3.2 at 8.3 eV and 2.7 at 10.2 eV."]}, "run_times": {"this_property": ["HSE06 single point with band energies (12 atoms, 63 k-points, bands at 6 k-points): 16 s on 16 vCPUs (AMD EPYC).", "r²SCAN single point with independent-particle optics (12 atoms, 100 k-points, 50-point k-mesh for the optics, 98 bands, k·p interpolation between the k-points): 69 s on 4 vCPUs (Intel Xeon).", "r²SCAN single point with independent-particle optics (12 atoms, 100 k-points, 1 k-point for the optics, 25 empty bands): 21 s on 4 vCPUs (Intel Xeon).", "Together these used 10 vCPU-minutes."]}}